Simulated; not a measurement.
{"property": "capture of carriers at a defect's level", "host": "4H-SiC", "formula": "SiC", "space_group": "P6_3mc", "defect": "Al on a site of Si next to C on a site of Si", "symbol": "Al_Si–C_Si", "level": "(0/-1)", "lies_on": "the quasi-cubic site of Si and the quasi-cubic site of Si", "series": ["Capture at the levels of Al_Si–C_Si in 4H-SiC", "Capture at the (0/-1) level of Al_Si in 4H-SiC, alone and with a neighbouring defect", "Capture at the (0/-1) level of C_Si in 4H-SiC, alone and with a neighbouring defect"], "method": "Every value is calculated by DFT, and not measured, in our plane-wave PAW DFT code. Each is under its method's name: the screened hybrid HSE06; DD-r²SCAN, which is r²SCAN with a share of 1/ε∞ = 0.151 of unscreened exact exchange; the middle-range hybrid HISS; or plain r²SCAN, whose gap is too narrow. The cell has 160 sites, on r²SCAN's lattice, with a shifted 2×2×2 k-mesh and smooth cutoffs centred on 390 eV (HSE06, DD-r²SCAN, HISS and r²SCAN). Each charge's start came from a search of many sites, shapes and spins in r²SCAN and HSE06, on an earlier build. HSE06 relaxed those starts. To find two states that a downhill path joins, one charge's structure is then given the other charge and relaxed. Each method relaxed both states at those spins, and followed each along the line through the minima, with closed shells kept unpolarised. Lower electronic states were searched for at both minima's structures, and not at the other points. The points take a looser SCF tolerance than the default, which moved a test's energy by under 0.2 meV. Where the carrier leaves its orbital on the defect, the difference of the two curves is extended as a straight line. Levels have Kumagai and Oba's correction (Phys. Rev. B 89, 195205), and count from that method's own band edges. The ions beyond the cell are added, as a second vibration that a point charge displaces, to the relaxation energies, Huang–Rhys factors, light, barriers and cross-sections. Cross-sections follow Alkauskas, Yan and Van de Walle (Phys. Rev. B 90, 075202), on each method's anharmonic curves. All take HSE06's electron–phonon coupling with the bands within 26 meV of the edge, uncorrected for the cell's charge, and a point charge's Sommerfeld factor at HSE06's harmonic mean mass. That analysis is by our own code. There is no spin–orbit coupling, dispersion term, vibrational entropy or narrowing of the gap by vibrations.", "lab_check": {"result": "This kind missed most of the marks that were set before it was compared with measurements. Only its levels passed. The figures are HSE06's, mostly for Si, Ge and GaN, and no gate oxide or silicon nitride was checked.", "levels": "Passed in HSE06 and DD-r²SCAN, and missed in the other two. 55 of 57 were found, and missed by 0.13 eV on average (10% of the gap), and by up to 0.67. DD-r²SCAN's missed by 0.13, HISS's by 0.18 and r²SCAN's by 0.28. Differences within a host missed by 0.14 eV, which is 90% of their mean size, though those over 0.2 eV had the right sign in 93% of pairs. The only three in oxides (Ga₂O₃ and ZnO) were all about 0.4 eV too shallow (34 to 71% of their depth). HSE06's gaps of GaN and AlN are 8% too narrow, and the other hybrids' 5 to 16% too wide. Oxides' gaps may be further off.", "relaxation_energies": "Missed. 20 were too large by 0.17 eV on average (53% of the measured mean), as an offset and not a factor, and the other hybrids' were larger still. In GaN about 0.07 eV of that comes from how the measured ones are defined. Changes within a host were good to 28%, and those over 0.1 eV had the right sign in 96% of pairs. Ten phonon energies were 37% too low, largely as they leave out the ions beyond the cell.", "light": "Missed. All 16 energies were too low, by 0.45 eV on average (17%; DD-r²SCAN's missed by 12% and HISS's by 11%) and by up to 1.3 in ZnO, though changes over 0.2 eV within a host all had the right sign. Ten widths in GaN were within 11% on average, but their order was unreliable.", "cross_sections": "Missed badly. 30 of 44 got a value. The 16 that release under three times their relaxation energy were off by a median factor of 10, and by up to 10⁵. The other 14 were off by a median factor of about 6,000, and by up to 10¹⁰ or more, nearly all too low, as were all 7 at attractive centres.", "barriers": "Missed. The cross-sections' own had a value for only 11, which missed by 0.02 eV on average, or as much as their size. Of the 16 classical barriers on the curves, 8 were under 0.1 eV, and the rest were 0.12 to 2.3 eV. So a high barrier or a small cross-section here doesn't show that the real capture is slow."}, "known_error": "A random sample, of 69 levels of 25 defects, was repeated in HSE06 in a cell about twice as large, at one k-point. In gaps over 2 eV the levels moved by 0.3% of the gap on average, the relaxation energies by 1.5% of their mean and the barriers by 5% of theirs. In narrower gaps those were 1.3%, 7% and 27%, the last mostly in a few cases. Cross-sections typically moved under twofold, but at worst by over 10⁵ (in Ge). By the later, fuller set of those repeats, about one in nine distances between the minima, and one in seven Huang–Rhys factors, moved by 10% or more. Searching 26 crossings in all coordinates changed their barriers by about 20% of their mean, and lowered 5 by over 0.1 eV. In a small cell, VASP's HSE06 repeated 172 sums of the two relaxation energies to 0.3% of their mean in the wider gaps, and to 0.5% in the narrower. In one more it ended in another electronic state, and was 55% higher. A barrier that rests on an extended curve is rough. Searching 61 defects again, with three times the random moves, found a lower state at 7 of their 183 stable charges (4%).", "definitions": "Q is the mass-weighted distance along the straight line from the higher charge's minimum (x = 0) to the lower's (x = 1). A charge's relaxation energy is its energy at the other's structure above its own minimum. Its phonon energy is from the cell's curvature along Q about that minimum, and its Huang–Rhys factor counts the phonons in its relaxation. A barrier on the curves is the least classical energy at which the two states meet, with the carrier at its band's edge. Tunnelling or a crossing off the line can make a real activation energy far lower, and a repulsive centre's field adds to it. Marcus's is (released − λ)²/4λ, for the mean relaxation energy λ, where the two are within twofold. A capture is inverted if it releases more than the final charge's relaxation energy. Light's energies are vertical ones, between the level and that band's edge. They're given where they lie in the gap and both charges keep the carrier on the defect, and don't show that it glows. A width is at half height, for a Gaussian. It takes one vibration along the line for all those in the cell, and so is narrower than they would give wherever soft and stiff ones both take part. A cross-section is for direct capture by many phonons alone, into one final structure, and is the coefficient over √(3kT/m), with the density-of-states mass. It leaves out capture through excited or hydrogen-like states, other vibrations, Auger capture and light, so a real one can be far larger. The carrier is taken to be in its band, though many oxides trap holes by themselves. A host's atom between the sites, with an empty site beside it, has sometimes just swung aside by about 1 Å, with its bonds whole. A small v is a vacancy.", "band_gap_eV": {"HSE06": 3.14, "DD-r²SCAN": 3.5, "HISS": 3.68, "r²SCAN": 2.61}, "level_above_valence_band_eV": {"HSE06": 0.39, "DD-r²SCAN": 0.54, "HISS": 0.63, "r²SCAN": 0.17}, "distance_between_the_minima_u½Å": {"HSE06": 0.82, "DD-r²SCAN": 0.85, "HISS": 1.01, "r²SCAN": 0.38}, "longest_move_of_an_atom_Å": {"HSE06": 0.1, "DD-r²SCAN": 0.1, "HISS": 0.14, "r²SCAN": 0.04}, "part_of_each_relaxation_energy_from_ions_beyond_the_cell_eV": 0.09, "states": [{"charge": 0, "net_spin_μB": 1, "structure_in_HSE06": "One C lies on a 4-fold site of Si, with 4 C at 1.59 to 1.69 Å. One Al lies on a 4-fold site of Si, with 4 C at 1.95 to 2.20 Å. Those two atoms are 3.14 Å apart.", "relaxation_energy_eV": {"HSE06": 0.29, "DD-r²SCAN": 0.31, "HISS": 0.48}, "phonon_energy_meV": {"HSE06": 55, "DD-r²SCAN": 56, "HISS": 58}, "Huang_Rhys_factor": {"HSE06": 4.4, "DD-r²SCAN": 4.8, "HISS": 7.6}}, {"charge": -1, "net_spin_μB": 0, "structure_in_HSE06": "One C lies on a 4-fold site of Si, with 4 C at 1.62 to 1.68 Å. Those two atoms are 3.05 Å apart.", "relaxation_energy_eV": {"HSE06": 0.47, "DD-r²SCAN": 0.51, "HISS": 0.66, "r²SCAN": 0.17}, "phonon_energy_meV": {"HSE06": 73, "DD-r²SCAN": 74, "HISS": 74}, "Huang_Rhys_factor": {"HSE06": 6.0, "DD-r²SCAN": 6.5, "HISS": 8.5}}], "electron_capture": {"reaction": "Al_Si–C_Si(0) + e⁻ → Al_Si–C_Si(-1)", "centre": "neutral", "energy_released_eV": {"HSE06": 2.75, "DD-r²SCAN": 2.96, "HISS": 3.05, "r²SCAN": 2.44}, "Marcus's_barrier_eV": {"HSE06": "over 2.5", "DD-r²SCAN": "over 2.5", "HISS": "over 2.5"}, "emitted_light_eV": {"HSE06": 2.28, "DD-r²SCAN": 2.45, "HISS": 2.4, "r²SCAN": 2.26}, "its_width_at_0_K_eV": {"HSE06": 0.48, "DD-r²SCAN": 0.49, "HISS": 0.53}, "absorbed_light_that_frees_the_carrier_eV": {"HSE06": 3.04, "DD-r²SCAN": 3.28, "HISS": 3.54}, "doubts_on_the_cross_section": "In HSE06 the capture releases over three times its relaxation energy, where one vibration gives far too little, and other routes usually take over.", "direct_multiphonon_cross_section_at_300_K_cm²": {"HSE06": "under 1e-24", "DD-r²SCAN": "under 1e-24", "HISS": "under 1e-24"}, "in_HSE06": {"coupling_eV_per_u½Å": 0.015, "coupling_taken_at": "Al_Si–C_Si(-1)", "Sommerfeld_factor_at_300_K": 1.0}}, "hole_capture": {"reaction": "Al_Si–C_Si(-1) + h⁺ → Al_Si–C_Si(0)", "centre": "attractive", "energy_released_eV": {"HSE06": 0.39, "DD-r²SCAN": 0.54, "HISS": 0.63, "r²SCAN": 0.17}, "barrier_rests_on_an_extended_curve_in": "HSE06, DD-r²SCAN and HISS", "barrier_on_the_curves_eV": {"HSE06": 0.02, "DD-r²SCAN": 0.08, "HISS": 0.02}, "Marcus's_barrier_eV": {"HSE06": 0.0, "DD-r²SCAN": 0.01, "HISS": 0.0}, "emitted_light_eV": {"HSE06": 0.1, "DD-r²SCAN": 0.23, "HISS": 0.14}, "absorbed_light_that_frees_the_carrier_eV": {"HSE06": 0.86, "DD-r²SCAN": 1.05, "HISS": 1.29, "r²SCAN": 0.34}, "doubts_on_the_cross_section": "A value over 2.6e-14 cm² passes what s-wave scattering allows at 300 K, so it only shows that the capture is very fast.", "direct_multiphonon_cross_section_at_300_K_cm²": {"HSE06": 1.5e-12, "DD-r²SCAN": 6.8e-13, "HISS": 1.7e-12}, "its_range_among_the_hybrids_in_decades": 0.4, "in_HSE06": {"coupling_eV_per_u½Å": 0.2, "coupling_taken_at": "Al_Si–C_Si(0)", "Sommerfeld_factor_at_300_K": 13.0, "coefficient_at_300_K_cm³_per_s": 1.3e-05, "cross_section_cm²": {"150 K": 2.9e-12, "450 K": 9.9e-13}, "its_activation_energy_near_300_K_eV": -0.03}}, "agreement_between_methods": {"the_level_lies": {"in the gap's lower half": "HSE06, DD-r²SCAN, HISS and r²SCAN"}, "the_lower_barrier_on_the_curves_is": {"the hole's": "HSE06, DD-r²SCAN and HISS"}, "the_electron's_capture_is": {"inverted": "HSE06, DD-r²SCAN and HISS"}, "the_hole's_capture_is": {"inverted": "HSE06, DD-r²SCAN and HISS"}, "range_of_λ_among_the_hybrids_as_percent_of_its_mean": 42}, "atoms_in_HSE06": {"orbital_that_takes_the_carrier": "By Löwdin's projections at x = 0.5 and one k-point, which can make like atoms differ, it has 36% on C2 (mostly p), 7% on Al1 (mostly p), 6% on C6 (mostly p) and 6% on C9 (mostly p), and 7% on the half of the atoms that is furthest from the defect.", "bonds_and_near_distances_that_change_most_Å_from_0_to_-1": ["C2–Al1 2.198 → 2.016", "C2–Si1 1.942 → 1.892", "Si2–C2 1.949 → 1.902", "C7–Al1 1.951 → 1.994", "C2–C1 1.588 → 1.624", "C8–Al1 1.954 → 1.981"], "columns": "atom | place at x = 0, in Å from the defect's middle | move to x = 1, in Å | moments at x = 0 and 1, in μB | Bader charges likewise", "nearest_atoms": ["C1 | -1.57 0.01 0.00 | 0.00 0.03 -0.02 | 0.02 0.00 | 0.09 0.10", "Al1 | 1.57 -0.01 0.00 | -0.09 0.03 -0.02 | 0.07 0.00 | 2.34 2.37", "C2 | -0.36 0.85 -0.60 | 0.09 -0.02 0.01 | 0.39 0.00 | -1.73 -2.11", "C3 | -1.56 -1.55 -0.57 | 0.00 0.01 0.00 | 0.01 0.00 | -2.07 -2.10", "C4 | -1.56 0.02 1.67 | 0.00 0.00 -0.01 | 0.01 0.00 | -2.09 -2.12", "C5 | -2.94 0.81 -0.57 | 0.00 -0.01 0.01 | 0.06 0.00 | -2.07 -2.11", "C6 | 1.52 -1.84 -0.67 | 0.02 -0.01 0.01 | 0.04 0.00 | -2.88 -2.91", "C7 | 3.12 0.96 -0.67 | -0.01 -0.01 0.01 | 0.01 0.00 | -2.90 -2.90", "C8 | 1.51 0.03 1.95 | 0.02 -0.01 0.01 | 0.04 0.00 | -2.88 -2.91", "Si1 | -0.05 2.66 0.03 | -0.02 -0.04 -0.04 | 0.03 0.00 | 2.83 2.84", "Si2 | -0.06 0.87 -2.52 | 0.00 0.02 0.05 | 0.03 0.00 | 2.81 2.82", "C9 | -1.55 3.58 -0.63 | 0.00 0.01 0.00 | 0.05 0.00 | -2.82 -2.87"]}, "curves_in_HSE06": {"columns": "x | Q in u½Å | the cell's energy in eV above its own minimum, of Al_Si–C_Si(0) | of Al_Si–C_Si(-1). Brackets mark a point that the curve leaves out, as one charge's electrons are changing their state there or before it, and a dash one that wasn't obtained.", "points": ["-3.28 | -2.68 | 2.581 | 5.288", "-2.37 | -1.94 | 1.388 | 3.541", "-1.54 | -1.26 | 0.597 | 2.157", "-0.77 | -0.63 | 0.149 | 1.116", "0.00 | 0.00 | 0.000 | 0.383", "0.25 | 0.20 | 0.015 | 0.221", "0.50 | 0.41 | 0.058 | 0.101", "0.75 | 0.61 | 0.123 | 0.026", "1.00 | 0.82 | 0.201 | 0.000", "1.59 | 1.30 | (0.405) | 0.156", "2.13 | 1.74 | – | 0.627", "2.65 | 2.17 | – | 1.432", "3.15 | 2.58 | – | 2.641"]}, "host_crystal": {"primitive_cell_Å": ["3.0779 0.0000 0.0000", "-1.5390 2.6655 0.0000", "0.0000 0.0000 10.0772"], "supercell_matrix": [[0, 4, 0], [2, -1, -1], [-5, -2, 0]], "nearest_image_Å": 12.3, "means_over_directions_in_r²SCAN": {"optical_permittivity": 6.64, "static_permittivity": 10.0, "mean_longitudinal_optical_phonon_meV": 121}, "masses_of_one_band_and_valley_in_HSE06": {"electron": {"density_of_states": 0.35, "harmonic_mean": 0.34}, "hole": {"density_of_states": 1.6, "harmonic_mean": 0.68}}}, "notes_on_the_results": {"notes_with_values_in_HSE06_unless_they_name_another_method": ["In r²SCAN the two states didn't keep one localised orbital and their own minima along the line, so there are no curves."]}, "run_times": ["HSE06 relaxation and search for lower electronic states in our DFT code, 3 runs (160 atoms): 19 to 28 s each on one H100.", "HSE06 in our DFT code: both charges' relaxations, the points of both curves, and the searches for lower electronic states (160 atoms): 153 s on one H100.", "HSE06 relaxation of the perfect supercell, and band edges in the primitive cell, in our DFT code (160 atoms): 12 s on one H200.", "HSE06 electron–phonon couplings with the band edges in our DFT code (160 atoms): 95 s on one H100.", "DD-r²SCAN in our DFT code: both charges' relaxations, the points of both curves, and the searches for lower electronic states (160 atoms): 201 s on one H100.", "DD-r²SCAN relaxation of the perfect supercell, and band edges in the primitive cell, in our DFT code (160 atoms): 15 s on one H100.", "HISS in our DFT code: both charges' relaxations, the points of both curves, and the searches for lower electronic states (160 atoms): 263 s on one H100.", "HISS relaxation of the perfect supercell, and band edges in the primitive cell, in our DFT code (160 atoms): 33 s on one H200.", "r²SCAN in our DFT code: both charges' relaxations, the points of both curves, and the searches for lower electronic states (160 atoms): 790 s on 32 vCPUs (AMD EPYC 9755).", "r²SCAN relaxation of the perfect supercell, and band edges in the primitive cell, in our DFT code (160 atoms): 17 s on 32 vCPUs (AMD EPYC)."]}